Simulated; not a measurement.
{"fragment": "RhCl(PF3)2", "formula": "RhP2ClF6", "covered_by": "Cl*, 10 in the cell, or 6.4 a nm²", "face": "Rh(111)", "about": "Part of a network of reactions for the thermal atomic layer deposition of Rh on itself. The slab was cut from the crystal at rev-vdW-DF2's lattice (a = 3.811 Å), and is 6.6 Å thick, with its lowest 50% of atoms held. In rev-vdW-DF2's tests of this slab with Cl, CO and an adatom, a finer k-mesh than the energies' moved an energy of adsorption by up to 0.01 eV (0.6%), a wider cell (where the site was the same) by 0.04 eV (2.1%), and more held layers by 0.06 eV (3.0%), where the percentages are of those energies' mean size. The clean slab has no moment in rev-vdW-DF2, but r²SCAN+rVV10 has a magnetic state that is 3 meV an atom lower, which isn't used.", "method": "Plane-wave PAW DFT in our DFT code. rev-vdW-DF2 made the structures and vibrations, from starts that learned potentials proposed, and r²SCAN+rVV10, optB88-vdW and RPBE are single points on those structures. optB88-vdW is close kin to rev-vdW-DF2, so their agreement shows little. RPBE has no dispersion, so it binds large fragments too weakly, to the slab and to each other. A star marks what is adsorbed. Energies are electronic, with no zero-point energy unless they say so. PET-MAD ran with D3 dispersion. The slab is Rh100, with its lowest 50 atoms held, in a cell of 1.57 nm² by 25 Å, with a dipole correction. Its k-mesh is 2×2 shifted for structures and 3×3 for energies, which are extrapolated from a Gaussian smearing of 0.2 eV. Each energy had a search for lower electronic states. rev-vdW-DF2's also tested for a magnet, and the other methods have spin only where it found one. In a bond or a structure the slab's atoms are marked (s) and the layer's (l), and z is from the slab's highest atom under the layer alone. Atoms count as bonded within 1.22 times the sum of their covalent radii plus 0.1 Å, and hollows of different stacking aren't told apart. Wavenumbers are with the slab held still, so by the reduced mass the stretch of a bond to one of its atoms is too low, by up to about half where that atom is much the lighter. The layer is held still too, so the stretch of a heavy atom's bond to one of its light atoms can be several times too low. The layer's copies are spectators, and whatever the equation names is added to them. Every structure has that same count, which stay whole on the slab but are arranged anew, and its energy is taken against the layer alone, as its own search arranged it, which needn't be the lowest way. What is added can squeeze the spectators into the rest of a small cell, which can cost more than on a wide face at this coverage. Only a metal atom that is added, bare or in a complex, may bond to spectators, and not if one of its ligands is their like. Any other bond to one counts as another species, and so as another step. Whether such a layer would form, or last at a process's temperature, isn't tested here.", "the_layer_alone_in_rev-vdW-DF2": {"copies_by_their_bonds": {"Cl to 2 Rh": 5, "Cl to 3 Rh": 5}}, "known_errors": ["Against 9 binding energies of H, O and small molecules on Ru, Rh and Ir, derived from measurements, the mean absolute error was 0.33 eV (29% of the mean size) in rev-vdW-DF2, 0.49 (43%) in r²SCAN+rVV10, 0.33 (29%) in optB88-vdW and 0.29 (25%) in RPBE. In rev-vdW-DF2, all of them were too strong. RPBE's error is mostly that of NH₃ and two alkanes, which it binds too weakly or not at all. In rev-vdW-DF2, 7 differences between them of over 0.2 eV (0.61 on average) were 25% off, and 100% had the right sign. So rev-vdW-DF2 missed our pass mark (0.2 eV and 25%, with differences under 50% off and 85% right in sign). Trends between faces are barely tested. No measured case had a halogen, a precursor or a large ligand, or was on Mo or a compound.", "In all 26 whole reactions that were checked against tabulated enthalpies (of metal halides, carbonyls and RuO₄), all four methods put the way from the gaseous precursor to the film too far uphill, by a mean 1.6 to 1.9 eV a molecule (47% to 57% of the mean size). Their spread doesn't show this error, and how it's shared among the steps is unknown.", "That check is of clean faces. Among spectators only two values were checked, water's binding among O on Ru and CO's barrier to burning among O on Rh (with 0.44 of a layer, against the measured 0.5), and the mean absolute error was 0.18 eV (20% of the mean size) in rev-vdW-DF2, 0.33 (37%) in r²SCAN+rVV10, 0.18 (21%) in optB88-vdW and 0.27 (30%) in RPBE. These are too few for a pass.", "A lower arrangement may exist. A fragment that is no step's reactant has seldom had such a start.", "Of 161 random states and tops on covered faces, a search twice as long from another seed found one lower by over 0.1 eV for 29 (18%), by 1.12 eV at most, and only a higher one for 25. It found one for 1 of the 2 that had none.", "In 14 random cases with no spin in the narrower cells, VASP's r²SCAN+rVV10 gave the saddles' heights over their two ends within 0.008 eV of this program's on average (1.0% of their mean size), and 0.04 eV at worst."], "search": "The learned potential PET-MAD relaxed 56 starts, and then 32 changes to the lowest. The starts brought the free molecule down onto the layer or into a hole in it, or took its poses from the clean face, so a lower form may lie behind a barrier. Some were set aside, as it bonded to a spectator (28 starts); it broke up (1 start). Another learned potential relaxed the lowest again. DFT relaxed 4 of the proposed structures.", "reaction": "RhCl(PF3)2(g) → RhCl(PF3)2*", "its_energy_eV": {"covered": {"rev-vdW-DF2": -1.91, "r²SCAN+rVV10": -2.14, "optB88-vdW": -2.14, "RPBE": 0.15, "range": "2.29 eV, 144% of their mean size (0.23 eV without RPBE)", "signs": "differ, but only by RPBE's"}, "clean": {"rev-vdW-DF2": -3.33, "r²SCAN+rVV10": -3.86, "optB88-vdW": -3.39, "RPBE": -1.48}}, "rise_from_the_clean_face_eV": {"rev-vdW-DF2": 1.41, "r²SCAN+rVV10": 1.72, "optB88-vdW": 1.25, "RPBE": 1.63, "range": "0.47 eV, 31% of their mean size (0.47 eV without RPBE)", "signs": "agree"}, "in_rev-vdW-DF2": {"bonded": "Rh to 3 Rh; Cl to 1 Rh", "bonded_on_the_clean_face": "Rh to 3 Rh; Cl to 1 Rh; P to 1 Rh", "bonds_to_the_slab_Å": {"Rh1–Rh(s)": [2.58, 2.61, 2.77], "Cl2–Rh(s)": [2.34]}, "own_bonds_Å": {"Rh1–Cl2": 2.46, "Rh1–P4": 2.21, "F3–P4": 1.57, "P4–F5": 1.58, "P4–F6": 1.57, "Rh1–P8": 2.2, "F7–P8": 1.57, "P8–F9": 1.57, "P8–F10": 1.58}, "bader_charge_e": -0.09, "bader_charges_e": {"Rh1": 0.08, "Cl2": -0.36, "F3": -0.8, "P4": 2.46, "F5": -0.79, "F6": -0.79, "F7": -0.78, "P8": 2.46, "F9": -0.8, "F10": -0.79}, "work_function_eV": {"the_layer_alone": 5.53, "with_it": 5.8}, "wavenumbers_cm-1": "30 44 54 57 68 71 80 82 100 120 172 181 186 203 228 243 247 275 340 351 352 365 477 492 797 826 830 837 847 854", "to_the_nearest_spectators_Å": ["F3–Cl(l) 3.05", "F9–Cl(l) 3.07", "F9–Cl(l) 3.17"], "structure_Å": "Rh1 0.00 0.00 2.14; Cl2 -2.04 1.35 2.37; F3 -1.97 -2.31 3.44; P4 -0.67 -1.45 3.67; F5 -1.10 -0.80 5.04; F6 0.28 -2.56 4.25; F7 0.49 1.78 4.78; P8 1.25 1.04 3.61; F9 2.25 2.20 3.25; F10 2.23 0.16 4.48; Rh(s) -0.95 -1.08 -0.04; Rh(s) 1.69 -1.06 0.22; Rh(s) 0.45 1.26 -0.07; Rh(s) -2.25 1.28 0.04; Cl(l) -3.66 -4.25 1.80; Cl(l) 4.51 4.02 2.24; Cl(l) 0.43 4.39 1.87"}, "doubts": ["Some of these results are doubtful; see the notes after them."], "notes_on_the_results": {"doubts": ["On PET-MAD 12 of 64 starts of RhCl(PF3)2* on the clean face broke up, so it may split as it lands. Its state is only the lowest that stayed whole."]}, "run_times": ["a search for a fragment's layers with the learned potential PET-MAD (125 atoms): 3,957 s on 16 vCPUs (AMD EPYC).", "anneals by molecular dynamics, and relaxations with a learned potential, and not DFT (110 atoms): 40 s on one shared H100.", "relaxations with a learned potential, and not DFT, 2 runs (110 to 120 atoms): 1 to 3 s each on one shared H100.", "rev-vdW-DF2 relaxation of a slab in our DFT code, 8 runs (110 to 120 atoms): 103 to 1,179 s each on 16 vCPUs (AMD EPYC, Intel Xeon).", "rev-vdW-DF2 single point on a slab in our DFT code, with a search for lower electronic states, 4 runs (110 to 120 atoms): 184 to 1,984 s each on 16 vCPUs (AMD EPYC, Intel Xeon).", "a search for a fragment's poses with the learned potential PET-MAD (110 atoms): 782 s on 16 vCPUs (AMD EPYC).", "a search for a fragment's poses among spectators with the learned potential PET-MAD (120 atoms): 747 s on 16 vCPUs (AMD EPYC).", "r²SCAN+rVV10 single point on a slab in our DFT code, with a search for lower electronic states, 2 runs (110 to 120 atoms): 1,228 to 1,640 s each on 16 vCPUs (Intel Xeon).", "optB88-vdW single point on a slab in our DFT code, with a search for lower electronic states, 2 runs (110 to 120 atoms): 314 to 412 s each on 16 vCPUs (Intel Xeon).", "RPBE single point on a slab in our DFT code, with a search for lower electronic states, 2 runs (110 to 120 atoms): 111 to 184 s each on 16 vCPUs (Intel Xeon).", "rev-vdW-DF2 force constants of an adsorbate by finite differences in our DFT code, 2 runs (120 atoms): 1,441 to 4,891 s each on 16 vCPUs (Intel Xeon)."]}